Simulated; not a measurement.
{"formula": "Sn2TaNbTe4", "space_group": "P-6m2", "property": "Mössbauer parameters", "of": {"nucleus": "119Sn"}, "method": {"name": "r²SCAN+rVV10", "program": "dft", "known_error": "In our tests its isomer shifts missed 27 measured ones by 0.12 mm/s on average, and its splittings were typically a quarter off, and too large for tin(II)."}, "notes": ["The parameters are for atoms at rest. Velocities are for the γ ray of 23.87 keV. The splitting has the sign of eQVzz, for the excited level's tabulated quadrupole moment Q of −132 mb (Stone, IAEA, INDC(NDS)-0833, 2021).", "The isomer shift is against CaSnO₃ or SnO₂, from the density at the nucleus by a straight line that is fitted to the measured shifts of 27 sites. How well it ranks similar crystals hasn't been tested.", "Spin–orbit coupling is left out, which can move the gradients at and beside Sn, Ta and Te. In our tests it moved some heavy elements' by next to nothing, and Bi's in Bi₂Se₃ by over half."], "values": {"sites": {"Sn": {"isomer_shift_mm_per_s": 3.15, "quadrupole_splitting_mm_per_s": -0.82, "Vzz_1e21_V_per_m2": 9.89, "asymmetry": 0, "Vzz_axis": "along c (towards a neighbouring Te)"}}}, "structure": {"cell": {"a": 3.616, "c": 19.793}, "sites": [["Sn", "2g", 0, 0, 0.2513], ["Ta", "1c", "1/3", "2/3", 0], ["Nb", "1f", "2/3", "1/3", 0.5], ["Te", "2g", 0, 0, 0.0918], ["Te", "2g", 0, 0, 0.408]], "relaxed_in": "r²SCAN+rVV10", "starting_structure": "a calculated one from the Open Quantum Materials Database"}, "ground_state": {"method": "r²SCAN+rVV10", "program": "dft", "energy_above_hull_meV_per_atom": 112, "magnetic_order": "none"}, "notes_on_the_results": {"notes": ["By Löwdin's projections, Sn's valence shell holds 1.81 s and 2.17 p electrons, of which the p orbital along the axis of Vzz holds 0.62 electrons, and the two across it 0.77 each on average. These counts move charge from anions to cations, so they compare only between sites with like neighbours, and to about 0.03 electron. In our tests an imbalance of under 0.2 electron followed the gradient poorly. In a few test crystals an s electron was worth about +3.6 mm/s of shift, and a p electron −0.4."]}, "run_times": {"this_property": ["r²SCAN+rVV10 single point with electric field gradients, 2 runs (8 atoms): 19 s (1,200 k-points) and 32 s (2,645 k-points) on 16 vCPUs (Intel Xeon).", "r²SCAN+rVV10 single point (8 atoms, 588 k-points): 57 s on 4 vCPUs (Intel Xeon).", "Together these used 17 vCPU-minutes."]}}